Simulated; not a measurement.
{"formula": "C8H16BrCoN4O5", "space_group": "P2_1/m", "property": "electric field gradients and quadrupole couplings", "method": {"name": "r²SCAN+rVV10", "program": "dft", "known_error": "In our tests on 74 crystals, 83 quadrupole couplings of various elements lay typically 10% from the measured ones, and within 25% four times in five, though small ones can be far off."}, "notes": ["The gradients are for atoms at rest. Vzz is the tensor's principal value of largest size. A coupling is the size of eQVzz/h, for the isotope's tabulated quadrupole moment Q (Stone, IAEA, INDC(NDS)-0833, 2021). A site's number counts its element's sites in the structure's order.", "Our tests had no ²H, and no ¹⁴N in a molecule. Where water or a CH₃, NH₃ or NH₄ group turns, a measured coupling is an average, and can be far smaller."], "caution": "Some of these results are doubtful; see the notes after them.", "values": {"sites": {"N1": {"Vzz_1e21_V_per_m2": 7.68, "asymmetry": 0.72, "isotope": "14N", "quadrupole_coupling_size_MHz": 3.79, "highest_NQR_line_MHz": 3.53}, "N2": {"Vzz_1e21_V_per_m2": 6.46, "asymmetry": 0.67, "isotope": "14N", "quadrupole_coupling_size_MHz": 3.19, "highest_NQR_line_MHz": 2.93}, "H1": {"Vzz_1e21_V_per_m2": 1.6, "asymmetry": 0.44, "isotope": "2H", "quadrupole_coupling_size_MHz": 0.111, "highest_NQR_line_MHz": 0.095}, "H2": {"Vzz_1e21_V_per_m2": 2.55, "asymmetry": 0.15, "isotope": "2H", "quadrupole_coupling_size_MHz": 0.176, "highest_NQR_line_MHz": 0.139}, "H3": {"Vzz_1e21_V_per_m2": 2.82, "asymmetry": 0.03, "isotope": "2H", "quadrupole_coupling_size_MHz": 0.195, "highest_NQR_line_MHz": 0.147}, "H4": {"Vzz_1e21_V_per_m2": 2.77, "asymmetry": 0.03, "isotope": "2H", "quadrupole_coupling_size_MHz": 0.191, "highest_NQR_line_MHz": 0.145}, "H5": {"Vzz_1e21_V_per_m2": 2.79, "asymmetry": 0.04, "isotope": "2H", "quadrupole_coupling_size_MHz": 0.193, "highest_NQR_line_MHz": 0.146}, "H6": {"Vzz_1e21_V_per_m2": 2.73, "asymmetry": 0.04, "isotope": "2H", "quadrupole_coupling_size_MHz": 0.189, "highest_NQR_line_MHz": 0.143}, "H7": {"Vzz_1e21_V_per_m2": 2.82, "asymmetry": 0.03, "isotope": "2H", "quadrupole_coupling_size_MHz": 0.195, "highest_NQR_line_MHz": 0.147}, "H8": {"Vzz_1e21_V_per_m2": 2.69, "asymmetry": 0.03, "isotope": "2H", "quadrupole_coupling_size_MHz": 0.186, "highest_NQR_line_MHz": 0.141}, "Co": {"Vzz_1e21_V_per_m2": 8.71, "asymmetry": 0.46, "isotope": "59Co", "quadrupole_coupling_size_MHz": 88.5, "highest_NQR_line_MHz": 18.6}, "C1": {"Vzz_1e21_V_per_m2": 1.9, "asymmetry": 0.84}, "C2": {"Vzz_1e21_V_per_m2": 1.26, "asymmetry": 0.46}, "C3": {"Vzz_1e21_V_per_m2": -1.67, "asymmetry": 0.84}, "C4": {"Vzz_1e21_V_per_m2": 1.26, "asymmetry": 0.43}, "O1": {"Vzz_1e21_V_per_m2": -11.8, "asymmetry": 0.33, "isotope": "17O", "quadrupole_coupling_size_MHz": 7.3, "highest_NQR_line_MHz": 2.15}, "O2": {"Vzz_1e21_V_per_m2": 21.4, "asymmetry": 0.46, "isotope": "17O", "quadrupole_coupling_size_MHz": 13.3, "highest_NQR_line_MHz": 3.83}, "O3": {"Vzz_1e21_V_per_m2": 22.2, "asymmetry": 0.13, "isotope": "17O", "quadrupole_coupling_size_MHz": 13.7, "highest_NQR_line_MHz": 4.11}, "Br": {"Vzz_1e21_V_per_m2": 46.1, "asymmetry": 0.0, "Vzz_axis": "towards a neighbouring Co", "isotope": "79Br", "quadrupole_coupling_size_MHz": 344, "highest_NQR_line_MHz": 172}}}, "structure": {"cell": {"a": 7.432, "b": 8.656, "c": 10.565, "beta": 93.25}, "sites": [["N", "4f", 0.0297, 0.1072, 0.2937], ["N", "4f", 0.1961, 0.6067, 0.936], ["H", "4f", 0.0665, 0.0592, 0.7998], ["H", "4f", 0.1408, 0.1588, 0.03], ["H", "4f", 0.2269, 0.5489, 0.4621], ["H", "4f", 0.2236, 0.1056, 0.5711], ["H", "4f", 0.3394, 0.6015, 0.2253], ["H", "4f", 0.3931, 0.0988, 0.4606], ["H", "4f", 0.3775, 0.0483, 0.1163], ["H", "4f", 0.4672, 0.1052, 0.8643], ["Co", "2e", 0.9121, 0.25, 0.1788], ["C", "4f", 0.1367, 0.1655, 0.382], ["C", "4f", 0.2509, 0.0743, 0.474], ["C", "4f", 0.2894, 0.6659, 0.0322], ["C", "4f", 0.3896, 0.5753, 0.1325], ["O", "2e", 0.1293, 0.25, 0.0878], ["O", "4f", 0.0163, 0.5474, 0.2823], ["O", "4f", 0.177, 0.0436, 0.9187], ["Br", "2e", 0.6498, 0.25, 0.2973]], "relaxed_in": "r²SCAN+rVV10", "starting_structure": "a measured one from the Crystallography Open Database"}, "ground_state": {"method": "r²SCAN+rVV10", "program": "dft", "energy_above_hull_meV_per_atom": 322, "magnetic_order": "none"}, "notes_on_the_results": {"notes": ["By Löwdin's projections, Br's p orbital along the axis of Vzz holds 1.56 electrons, and the two across it 1.97 each on average. These counts move charge from anions to cations, so they compare only between sites with like neighbours, and to about 0.03 electron. In our tests such counts followed large changes of a gradient, but not always those of about 10%.", "Where the asymmetry is near 1, Vzz's sign and axis say little.", "The remaining notes are on the crystal's structure and ground state.", "In our tests on crystals of molecules, so narrow a gap in r²SCAN+rVV10 was typically 40 to 50% narrower than HSE06's."]}, "run_times": {"this_property": ["r²SCAN+rVV10 single point with electric field gradients (70 atoms, 60 k-points): 28 s on 16 vCPUs (Intel Xeon).", "r²SCAN+rVV10 single point (70 atoms, 60 k-points): 22 s on 16 vCPUs (AMD EPYC).", "Together these used 13 vCPU-minutes."]}}